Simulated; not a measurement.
{"formula": "Li2CeSe3", "space_group": "C2/m", "property": "spin–orbit splittings at the band edges", "method": {"name": "r²SCAN with spin–orbit coupling", "program": "dft", "known_error": "In our tests on 11 semiconductors with no atom heavier than tellurium, r²SCAN's split-off energies were typically 5% under the measured ones (in Carrier and Wei, arXiv:cond-mat/0403409), while its gaps are usually too narrow, and its spin splittings have had only one test against measurement (Sakano et al., arXiv:1205.3005)."}, "notes": ["The bands, and so the gap, were made self-consistent with spin–orbit coupling, with no atom moved.", "The crystal has an inversion, which with time reversal keeps every level twofold, so no band's spins are split.", "Coordinates of k are in the reciprocal axes of the conventional cell.", "The remaining notes are on the crystal's structure and ground state.", "r²SCAN leaves the 4f electron of trivalent Ce at the Fermi level, which can make an insulator a metal. A partly filled 4f shell has several states in r²SCAN, and a calculation can end in one that is up to 0.1 eV per atom above the lowest."], "caution": "The crystal's structure or ground state is in some doubt; see the notes after the results.", "structure": {"cell": {"a": 7.08, "b": 12.25, "c": 6.821, "beta": 110.32}, "sites": [["Li", "2a", 0, 0, 0], ["Li", "2d", 0, 0.5, 0.5], ["Li", "4g", 0, 0.3323, 0], ["Ce", "4h", 0, 0.1666, 0.5], ["Se", "4i", 0.2456, 0, 0.7547], ["Se", "8j", 0.2476, 0.1689, 0.2499]], "relaxed_in": "r²SCAN", "starting_structure": "a calculated one from the Alexandria database"}, "values": {"r²SCAN_gap_without_the_coupling_eV": 1.09, "r²SCAN_gap_with_the_coupling_eV": 1.01, "valence_top_at": "zone-boundary point k = (0, 1, 0)", "conduction_bottom_at": "near k = (0.03, 0.25, −0.5)", "valence_spin_splitting_meV": 0, "valence_spin_splitting_coefficient_α_eV_Å": 0, "conduction_spin_splitting_meV": 0, "conduction_spin_splitting_coefficient_α_eV_Å": 0}, "ground_state": {"method": "r²SCAN", "program": "dft", "energy_above_hull_meV_per_atom": 33, "magnetic_order": "none"}, "notes_on_the_results": {"notes": ["Without the coupling, neither edge is a threefold level that lies clear of the other bands, so no split-off energy is given.", "The remaining notes are on the crystal's structure and ground state.", "At its size, the gap in r²SCAN is typically 20 to 40% too narrow, by our tests, and can be under half the real one.", "Its Ce comes out tetravalent, with no moment, which is doubtful in a compound without N, O, F or Cl: in our tests Ce was trivalent in all 30 such compounds that had a gap and a measured structure, though most of their formulas ask for that. So the real crystal, if it exists, may have moments on Ce, and then a narrower gap or none, whatever the method's usual error."]}, "run_times": {"this_property": ["r²SCAN+SOC single point with band energies (12 atoms, 36 k-points, with a search for the band edges over many further k-points): 8 s on 16 vCPUs (AMD EPYC)."]}}